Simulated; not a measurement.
{"material": "amorphous SiO₂/largely crystalline HfO₂ with an oxide layer of 50% Nd and 50% Sc, at 3.6×10¹⁴ cations/cm²", "family": "thinner and thicker dipole layers between amorphous silica and largely crystalline hafnia", "design": {"dopant": "Sc", "codopant": "Nd", "share": 50, "cations": 4}, "added_cations_1e14_per_cm2": {"Nd": 1.81, "Sc": 1.81}, "method": "Learned potentials made this structure. NEP89 quenched the two films, and PET-MAD relaxed them, and then, with every mass set to 25 u, melted the middle of the stack at 5000 K, held it at 3200 K for 4.5 ps, cooled it to 1400 K in 9 ps and then to 100 K, and relaxed it. r²SCAN in our DFT code at 500 eV (PAW, Γ point, dipole correction) then relaxed it for up to 12 steps, towards 0.12 eV/Å. Atoms tagged 0 stayed where the potentials put them, and those tagged 2 moved as one body. The undoped stacks' and crystalline oxides' values were calculated beforehand in our DFT code, with the same PAW files. A threshold shift is the vacuum step of a blank, which is the same stack with a layer of HfO₂, less this stack's. The learned potential is poor for open 4f shells, so it melted La in place of Nd, and only the DFT relaxation tells the two apart. There Nd is trivalent, with its 4f electrons held in the core, so their levels are left out of the gap. The blank's layer has as many cations as this one. What HSE06 adds to the blank is taken from a blank with eight. No cell was tested for whether bonds still join the silica to the hafnia.", "check_against_measurements": "At this dose the method failed its check. With La, Al and Y, mean shifts from the blank were 0.165 V off, where predicting no shift gives 0.166, though the three came out in the measured order. From the stack with no layer, which wasn't the check's zero, they were 0.05 V off. The measured values were interpolated or scaled from other doses, and the other elements and quantities are unchecked at this one. No measured shift was compared for Nd. Measured with Sc alone, in other stacks: −0.05 V for a whole film of its oxide, with fixed charge taken out (Adachi et al., ECS Transactions 11(4), 157, 2007).", "limits": "There is no silicon channel, gate metal or fixed charge, and the layer was put at the interface by hand. The potentials have no explicit long-range electrostatics. PET-MAD's energies favour large dipoles more than r²SCAN's do, so it probably exaggerates differences between layers. The slab's free faces can set its gap. The melt's height is fixed by an assumed volume for each oxide, which the added thickness mostly repeats.", "note": "This is one small glass. Its step scatters from glass to glass by 0.6 to 1.2 V, depending on the layer, so only the mean of many is a prediction. A state's shares are as our DFT code divides it among the atoms, and another division would give other shares.", "caution": "Some of these results are doubtful; see the notes after them.", "zero_of_the_shifts": "The blank only adds HfO₂ to HfO₂, which should shift nothing, yet its vacuum step lies 0.21 ± 0.05 V from that of the stack with no layer, for an unknown cause. So the zero of these shifts is unsure by about that much, and those from the blank were mostly more negative than the measured ones.", "threshold_shift_of_all_cells_V": {"mean": -0.239, "standard_error": 0.07, "cells": 127, "mean_from_the_stack_with_no_layer": -0.028}, "r2SCAN": {"vacuum_step_hafnia_less_silica_eV": -0.649, "slab_gap_eV": 4.185, "highest_filled_state_shares": {"Si": 0.0, "O": 0.94, "Hf": 0.03, "Nd": 0.0, "Sc": 0.02}, "lowest_empty_state_shares": {"Si": 0.0, "O": 0.43, "Hf": 0.57, "Nd": 0.0, "Sc": 0.0}, "threshold_shift_V": -0.362, "largest_force_left_eV_per_angstrom": 0.118, "dopants": {"Nd": {"effective_coordination_number": 3.53, "oxygen_bond_angstrom": 2.26, "share_of_its_oxygens_on_Si": 0.62, "share_of_its_oxygens_on_Hf": 0.62}, "Sc": {"effective_coordination_number": 4.23, "oxygen_bond_angstrom": 2.034, "share_of_its_oxygens_on_Si": 0.25, "share_of_its_oxygens_on_Hf": 0.75}}, "Si_O_Si_bridges": 44, "oxygens_on_one_Si": 8, "O_O_bonds": 0}, "structure_from_the_learned_potentials": {"cell_angstrom": [10.5, 10.5, 28.0], "elements": "Si O Si Si Si O O O O Si O O Si O O O O O Si O O Si O O Si Si O Si O Si O O O O Si O O Si O Si O O O Si Si O Si Si Si O Si O O O Si O O O O O O O O Si O O O O O Si O O Hf O Hf O O O O O O Hf O O O Hf Hf O Hf O O Hf Hf Hf O O Hf O Hf O O Hf Hf Hf O Hf O O O Hf O O Hf Hf Hf O O O O O O Hf O O Hf O O O O O O O O O O Hf O O Hf Hf O O O O Nd O Nd O O O O O Sc Sc", "tags": "0000100111000100000111001101100111011011100001101100001110011011110010002212121222122121222221112111211221222211221221211221112222211111121111111111111111", "positions_angstrom": [[8.664, 9.329, 6.425], [10.185, 8.838, 6.364], [7.684, 6.596, 6.278], [7.259, 2.282, 8.704], [7.078, 8.343, 11.869], [2.057, 10.131, 6.346], [5.978, 1.662, 7.91], [3.565, 6.21, 12.494], [5.926, 7.216, 11.816], [2.755, 2.384, 9.297], [9.453, 3.037, 5.431], [3.985, 9.291, 7.821], [4.941, 5.082, 6.451], [10.414, 0.216, 9.555], [10.035, 4.465, 7.68], [1.264, 8.725, 8.41], [8.048, 9.364, 7.945], [1.68, 3.224, 8.477], [7.469, 8.053, 8.745], [3.827, 9.457, 12.831], [3.83, 7.304, 9.998], [3.729, 10.252, 11.366], [6.226, 5.941, 5.935], [8.746, 0.332, 5.815], [5.242, 4.306, 9.339], [4.539, 6.527, 11.281], [8.416, 2.32, 7.589], [9.313, 0.978, 10.504], [4.172, 3.117, 9.441], [5.539, 1.998, 6.364], [4.389, 0.881, 6.094], [0.885, 4.897, 15.028], [0.152, 8.52, 10.942], [7.852, 1.293, 9.86], [3.386, 0.126, 7.135], [4.174, 1.241, 11.707], [0.589, 4.68, 10.208], [2.026, 5.938, 6.299], [9.882, 2.437, 10.886], [5.13, 9.81, 13.818], [6.754, 3.697, 9.298], [6.88, 1.986, 5.442], [7.811, 8.13, 5.677], [4.512, 8.522, 9.122], [0.859, 4.606, 8.594], [2.03, 2.448, 10.779], [0.696, 3.331, 11.167], [1.22, 8.806, 6.788], [1.304, 3.503, 14.266], [5.102, 5.069, 10.751], [9.922, 4.499, 6.051], [8.8, 5.603, 5.656], [1.813, 5.718, 7.9], [5.887, 7.891, 8.604], [9.809, 9.032, 12.255], [9.197, 0.059, 11.861], [6.431, 9.53, 12.82], [4.932, 5.23, 8.055], [3.539, 5.602, 5.833], [2.268, 9.975, 10.649], [2.891, 3.347, 14.128], [0.9, 5.006, 5.535], [4.791, 9.635, 10.283], [0.939, 9.46, 9.853], [7.664, 8.434, 10.313], [1.765, 7.029, 16.904], [4.967, 3.49, 6.14], [1.839, 7.519, 6.046], [0.688, 3.667, 12.736], [8.409, 1.913, 6.018], [7.998, 6.759, 7.892], [3.024, 1.074, 8.379], [6.29, 5.203, 21.043], [7.401, 3.453, 20.752], [2.858, 10.339, 18.568], [10.123, 10.45, 20.555], [7.609, 5.347, 16.253], [7.732, 1.704, 22.566], [0.681, 2.092, 14.941], [4.923, 1.7, 22.518], [10.122, 3.446, 20.551], [3.625, 10.45, 22.142], [1.365, 8.694, 18.934], [2.153, 10.449, 20.75], [7.403, 10.455, 20.753], [0.155, 8.735, 17.186], [1.038, 1.7, 21.032], [4.006, 5.395, 18.266], [1.04, 8.7, 21.034], [2.481, 8.701, 22.564], [2.48, 1.703, 22.558], [8.877, 3.45, 22.14], [1.04, 5.199, 21.033], [8.284, 3.345, 18.593], [6.881, 1.69, 19.068], [5.186, 0.839, 14.439], [6.29, 8.704, 21.041], [4.931, 8.796, 15.089], [8.064, 6.605, 17.865], [6.8, 4.983, 18.77], [4.874, 10.453, 20.559], [2.788, 6.911, 18.631], [0.381, 5.167, 17.053], [8.877, 10.452, 22.141], [7.734, 5.201, 22.569], [5.614, 4.951, 16.788], [10.175, 1.701, 22.511], [4.924, 5.202, 22.517], [2.152, 6.95, 20.751], [6.287, 1.703, 21.042], [9.765, 6.935, 16.655], [0.099, 9.359, 13.603], [3.626, 6.949, 22.143], [3.623, 3.45, 22.142], [7.954, 0.015, 18.538], [10.12, 6.949, 20.551], [4.924, 8.7, 22.514], [5.9, 3.436, 15.086], [2.48, 5.2, 22.563], [9.833, 10.47, 16.265], [9.471, 1.541, 18.462], [8.88, 6.95, 22.142], [7.734, 8.706, 22.568], [8.369, 1.948, 14.263], [5.655, 1.679, 16.338], [1.733, 3.453, 17.11], [4.872, 6.951, 20.558], [10.175, 5.198, 22.508], [4.872, 3.45, 20.559], [2.152, 3.452, 20.746], [10.176, 8.696, 22.51], [6.166, 7.091, 17.2], [6.9, 10.495, 16.782], [6.514, 9.057, 18.934], [1.621, 10.38, 17.048], [5.513, 8.968, 17.137], [9.694, 3.433, 16.768], [7.402, 6.954, 20.758], [0.491, 1.72, 17.095], [3.035, 3.597, 18.583], [7.268, 2.768, 16.97], [3.866, 8.541, 18.245], [1.511, 5.211, 18.915], [9.341, 5.16, 18.503], [4.7, 2.988, 13.032], [4.372, 5.768, 15.513], [2.97, 6.945, 14.547], [4.582, 3.089, 17.404], [9.012, 8.698, 18.287], [8.527, 8.063, 12.579], [4.384, 0.381, 17.381], [1.929, 1.699, 18.897], [8.082, 3.534, 15.334], [9.774, 0.649, 14.349]]}, "structure_after_r2SCAN": {"cell_angstrom": [10.5, 10.5, 28.0], "elements": "Si O Si Si Si O O O O Si O O Si O O O O O Si O O Si O O Si Si O Si O Si O O O O Si O O Si O Si O O O Si Si O Si Si Si O Si O O O Si O O O O O O O O Si O O O O O Si O O Hf O Hf O O O O O O Hf O O O Hf Hf O Hf O O Hf Hf Hf O O Hf O Hf O O Hf Hf Hf O Hf O O O Hf O O Hf Hf Hf O O O O O O Hf O O Hf O O O O O O O O O O Hf O O Hf Hf O O O O Nd O Nd O O O O O Sc Sc", "tags": "0000100111000100000111001101100111011011100001101100001110011011110010002212121222122121222221112111211221222211221221211221112222211111121111111111111111", "positions_angstrom": [[8.664, 9.329, 6.425], [10.185, 8.838, 6.364], [7.684, 6.596, 6.278], [7.259, 2.282, 8.704], [7.083, 8.344, 11.817], [2.057, 10.131, 6.346], [5.978, 1.662, 7.91], [3.41, 6.27, 12.297], [5.873, 7.265, 11.801], [2.748, 2.375, 9.309], [9.453, 3.037, 5.431], [3.985, 9.291, 7.821], [4.941, 5.082, 6.451], [10.349, 0.155, 9.522], [10.035, 4.465, 7.68], [1.264, 8.725, 8.41], [8.048, 9.364, 7.945], [1.68, 3.224, 8.477], [7.469, 8.053, 8.745], [3.83, 9.607, 12.721], [3.817, 7.283, 9.912], [3.712, 10.343, 11.237], [6.226, 5.941, 5.935], [8.746, 0.332, 5.815], [5.239, 4.309, 9.329], [4.511, 6.544, 11.211], [8.416, 2.32, 7.589], [9.279, 0.942, 10.478], [4.145, 3.157, 9.435], [5.539, 1.998, 6.364], [4.389, 0.881, 6.094], [1.098, 5.043, 14.662], [0.175, 8.495, 10.968], [7.802, 1.253, 9.857], [3.386, 0.126, 7.135], [4.18, 1.335, 11.435], [0.545, 4.704, 10.176], [2.026, 5.938, 6.299], [9.824, 2.428, 10.757], [5.208, 9.99, 13.582], [6.751, 3.692, 9.306], [6.88, 1.986, 5.442], [7.811, 8.13, 5.677], [4.512, 8.522, 9.122], [0.859, 4.606, 8.594], [1.953, 2.418, 10.746], [0.626, 3.325, 11.072], [1.22, 8.806, 6.788], [1.443, 3.604, 13.984], [5.142, 5.084, 10.745], [9.922, 4.499, 6.051], [8.8, 5.603, 5.656], [1.813, 5.718, 7.9], [5.887, 7.891, 8.604], [9.821, 8.988, 12.282], [9.268, 0.048, 11.87], [6.478, 9.65, 12.592], [4.932, 5.23, 8.055], [3.539, 5.602, 5.833], [2.241, 10.006, 10.593], [2.988, 3.401, 13.706], [0.9, 5.006, 5.535], [4.793, 9.633, 10.251], [0.91, 9.442, 9.845], [7.71, 8.397, 10.296], [2.05, 7.217, 16.4], [4.967, 3.49, 6.14], [1.839, 7.519, 6.046], [0.56, 3.705, 12.608], [8.409, 1.913, 6.018], [7.998, 6.759, 7.892], [3.024, 1.074, 8.379], [6.654, 5.36, 20.529], [7.765, 3.61, 20.239], [3.104, 10.496, 18.037], [10.487, 10.607, 20.041], [7.886, 5.516, 15.791], [8.096, 1.86, 22.053], [0.855, 2.169, 14.646], [5.287, 1.857, 22.005], [10.486, 3.602, 20.037], [3.989, 10.607, 21.628], [1.643, 8.839, 18.411], [2.517, 10.606, 20.236], [7.767, 10.612, 20.239], [0.404, 8.879, 16.704], [1.402, 1.857, 20.518], [4.285, 5.573, 17.769], [1.404, 8.857, 20.521], [2.845, 8.858, 22.051], [2.844, 1.86, 22.044], [9.241, 3.607, 21.626], [1.404, 5.356, 20.519], [8.558, 3.553, 18.126], [7.125, 1.789, 18.509], [5.32, 1.027, 14.106], [6.654, 8.861, 20.527], [5.051, 8.945, 14.808], [8.317, 6.805, 17.432], [7.07, 5.176, 18.306], [5.238, 10.61, 20.045], [3.076, 7.081, 18.142], [0.623, 5.352, 16.625], [9.241, 10.609, 21.628], [8.098, 5.358, 22.055], [5.876, 5.159, 16.285], [10.539, 1.858, 21.997], [5.288, 5.358, 22.004], [2.516, 7.107, 20.237], [6.651, 1.86, 20.528], [10.026, 7.092, 16.193], [0.102, 9.301, 13.645], [3.99, 7.106, 21.629], [3.987, 3.607, 21.628], [8.353, 0.206, 17.938], [10.484, 7.106, 20.037], [5.288, 8.857, 22.001], [6.183, 3.599, 14.632], [2.844, 5.357, 22.05], [9.897, 10.709, 16.127], [9.749, 1.802, 18.136], [9.244, 7.107, 21.629], [8.098, 8.863, 22.054], [8.524, 2.045, 13.914], [5.972, 1.858, 15.973], [2.011, 3.62, 16.654], [5.236, 7.107, 20.044], [10.539, 5.355, 21.994], [5.236, 3.607, 20.046], [2.516, 3.609, 20.232], [10.54, 8.852, 21.997], [6.436, 7.262, 16.714], [7.167, 10.63, 16.259], [6.913, 9.195, 18.44], [1.849, 10.545, 16.52], [5.811, 9.146, 16.775], [9.962, 3.616, 16.355], [7.766, 7.111, 20.244], [0.752, 1.921, 16.752], [3.336, 3.779, 18.091], [7.587, 2.952, 16.496], [4.159, 8.717, 17.86], [1.808, 5.395, 18.421], [9.597, 5.361, 18.07], [4.851, 3.072, 12.766], [4.643, 5.938, 15.029], [3.207, 7.283, 14.267], [4.871, 3.277, 16.938], [9.318, 8.806, 17.863], [8.505, 8.052, 12.578], [4.663, 0.548, 16.947], [2.21, 1.854, 18.405], [8.348, 3.746, 14.86], [9.88, 0.777, 14.125]]}, "notes_on_the_results": {"known_limit": "Where our DFT code holds a lanthanide's 4f shell in the core, it uses pslibrary's PAW files with an added f projector. That projector was set by agreement with VASP, so a repeat in VASP isn't wholly independent. "}, "run_times": ["melt and quench of 2 cells with the learned potential PET-MAD, 64 runs (154 atoms): 2,997 to 4,966 s each on 4 vCPUs (AMD EPYC, Intel Xeon).", "r²SCAN relaxation in our DFT code, 128 runs (154 atoms): 98 to 805 s each on 16 vCPUs (AMD EPYC, Intel Xeon).", "HSE06 single point in our DFT code, 4 runs (154 atoms): 372 to 585 s each on 16 vCPUs (AMD EPYC)."]}